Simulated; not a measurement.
{"formula": "CaAl4O7", "space_group": "C2/c", "property": "lattice thermal conductivity", "of": {"temperature_K": 600}, "method": {"name": "the phonons' Boltzmann equation with three-phonon, four-phonon and isotope scattering, and wave-like tunnelling between branches, on forces from r²SCAN", "program": "The DFT code, phono3py 4.13 and FourPhonon 1.3, with our own scripts for the force constants", "known_error": "In our test of r²SCAN near 300 K on 44 crystals that are bonded in three dimensions, it lay typically 13% above single crystals' measured values and 50% above polycrystals', and one in ten was off by a factor of 2."}, "notes": ["The conductivity is a mean over directions, for the perfect lattice as it is at 0 K, whether or not that survives to this temperature.", "The force constants were fitted to the forces in 70 randomly displaced supercells, with Born charges found by perturbation theory with r²SCAN.", "The strongest bonds set the cubic forces' share, which says little of a loosely held atom.", "The carriers' medians are weighted by the heat that each mode carries, and that of the free path needn't be the product of the other two. These medians follow whichever modes still carry the heat, so more scattering can raise them.", "Branches are counted from the lowest at each wavevector.", "The phonons' mesh has 270 wavevectors, and a listed mode's share of the heat is that of all its equivalent wavevectors together. The modes nearest Γ also stand for the longer waves that the mesh misses, so their shares, and those of the lowest frequencies, depend on the mesh.", "Tunnelling between branches is in the conductivity, and is left out of the shares of the heat and of the medians. Tunnelling isn't calculated again for any figure in grains, with one isotope or without four-phonon scattering.", "The grains' walls are taken to scatter every phonon.", "Wavevectors q are in the reciprocal axes of the conventional cell.", "The remaining notes are on the crystal's structure and ground state.", "The gap in r²SCAN is typically 20 to 30% too narrow, by our tests."], "structure": {"cell": {"a": 12.855, "b": 8.876, "c": 5.449, "beta": 106.51}, "sites": [["Ca", "4e", 0, 0.1937, 0.25], ["Al", "8f", 0.1204, 0.4405, 0.7442], ["Al", "8f", 0.1632, 0.0861, 0.8038], ["O", "4e", 0, 0.4681, 0.25], ["O", "8f", 0.1152, 0.0532, 0.0689], ["O", "8f", 0.1185, 0.2549, 0.6489], ["O", "8f", 0.1929, 0.4436, 0.0808]], "relaxed_in": "r²SCAN", "starting_structure": "a measured one from the Crystallography Open Database"}, "values": {"conductivity_W_per_m_K": 5.1, "conductivity_by_axis_W_per_m_K": {"a": 4.6, "b": 4.3, "c": 6.3}, "principal_conductivities_W_per_m_K": [4.3, 4.6, 6.5], "isotopically_pure_conductivity_W_per_m_K": 5.1, "conductivity_in_100_nm_grains_W_per_m_K": 4.2, "lattice_thermal_diffusivity_mm2_per_s": 1.7, "isochoric_heat_capacity_MJ_per_m3_K": 2.94, "heat_carriers": {"median_free_path_nm": 14, "median_speed_km_per_s": 3.7, "median_lifetime_ps": 3.6, "percent_of_heat_capacity_that_carries_half_the_heat": 0.94}, "frequency_below_which_heat_is_carried_cm-1": {"50%": 87, "90%": 352}, "percent_of_heat_by_frequency_cm-1": {"0 to 100": 59, "100 to 200": 19, "200 to 300": 9, "300 to 400": 5, "400 to 500": 2, "500 to 600": 2, "over 600": 4}, "percent_of_heat_by_branch": {"1": 17, "2": 32, "3": 15, "4": 3, "5": 3, "6": 2, "7 to 72": 29}, "modes_that_carry_the_most_heat": [{"branch": 2, "at": "q = (0, 1/5, 0)", "equivalent_wavevectors": 2, "frequency_cm-1": 36, "speed_km_per_s": 4.6, "lifetime_ps": 46, "percent_of_heat": 4.4}, {"branch": 2, "at": "q = (0, 0, 1/9)", "equivalent_wavevectors": 2, "frequency_cm-1": 33, "speed_km_per_s": 4.7, "lifetime_ps": 46, "percent_of_heat": 4.1}, {"branch": 2, "at": "q = (1/3, 0, 0)", "equivalent_wavevectors": 2, "frequency_cm-1": 35, "speed_km_per_s": 4.0, "lifetime_ps": 36, "percent_of_heat": 3.1}, {"branch": 3, "at": "q = (0, 1/5, 0)", "equivalent_wavevectors": 2, "frequency_cm-1": 64, "speed_km_per_s": 8.4, "lifetime_ps": 7.9, "percent_of_heat": 2.5}, {"branch": 2, "at": "q = (1/3, 1/5, 0)", "equivalent_wavevectors": 4, "frequency_cm-1": 52, "speed_km_per_s": 4.3, "lifetime_ps": 12, "percent_of_heat": 1.9}, {"branch": 1, "at": "q = (1/3, 0, −1/9)", "equivalent_wavevectors": 2, "frequency_cm-1": 33, "speed_km_per_s": 3.5, "lifetime_ps": 31, "percent_of_heat": 1.9}, {"branch": 3, "at": "q = (1/3, 1/5, 0)", "equivalent_wavevectors": 4, "frequency_cm-1": 91, "speed_km_per_s": 7.0, "lifetime_ps": 4.7, "percent_of_heat": 1.9}, {"branch": 3, "at": "q = (1/3, 0, 0)", "equivalent_wavevectors": 2, "frequency_cm-1": 74, "speed_km_per_s": 8.0, "lifetime_ps": 5.6, "percent_of_heat": 1.9}], "heat_capacity_weighted_anharmonic_linewidth_percent_of_frequency": 2.5, "cubic_forces_at_classical_thermal_displacements_percent_of_harmonic": 20, "four_phonon_percent_of_heat_carrying_phonons_scattering": 13, "tunnelling_percent_of_conductivity": 20}, "ground_state": {"method": "r²SCAN", "program": "dft", "energy_above_hull_meV_per_atom": 3, "magnetic_order": "none"}, "notes_on_the_results": {"notes": ["The direction of the lowest principal value lies along b.", "The conductivity would be 13% higher without four-phonon scattering, and 1% lower in the relaxation-time approximation.", "Our own correction for the longest sound waves, which phono3py's mesh samples poorly, gives 12% of the conductivity.", "A separate calculation of its harmonic spectrum, by frozen waves, found no imaginary mode at its own wavevectors."]}, "run_times": {"this_property": ["Drawing of randomly displaced supercells: 3 s on 4 vCPUs (AMD EPYC).", "r²SCAN single point, 72 runs: from 6 s (72 atoms, 4 k-points) to 23 s (120 atoms, 2×2×2 k-mesh) on 16 vCPUs (AMD EPYC), summing to 13 min.", "r²SCAN single point, 2 runs (96 atoms, 2 k-points): 16 s each on 4 vCPUs (AMD EPYC).", "r²SCAN DFPT permittivity and Born charges with their ground state (24 atoms, 36 k-points, 36-point k-mesh for the density and further k-points of its own for the field's response): 15 s on 16 vCPUs (AMD EPYC).", "phono3py and FourPhonon, phonon Boltzmann transport with three-phonon scattering and randomly sampled four-phonon processes, after a fit of force constants to given forces (24 atoms, 270 three-phonon q-points): 8.9 min on 16 vCPUs (AMD EPYC).", "Together these used 5.9 vCPU-hours."]}}